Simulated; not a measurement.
{"formula": "MnCu4Au5", "space_group": "P4/mmm", "property": "Bader charges", "method": {"name": "r²SCAN, with Bader's analysis of the density", "program": "our DFT code", "known_error": "In our tests on over 100 crystals, our DFT code's and VASP's mean charges of an element differed by 0.01 e in the median, and by about 0.3 e at most, in perchlorates, where our DFT code's match a calculation with all the electrons."}, "notes": ["Sites are numbered by element in the order of the structure's list, and are given only where an element's atoms differ by 0.05 e or more.", "A Bader charge is not an oxidation state: in a salt it's usually smaller, and in an alloy it also counts how the atoms share the space.", "Our own script averages the atoms' charges, and gives any maximum of the density on a bond between two like atoms of a non-metal or metalloid to those atoms.", "Electrons between the atoms, as in an electride, count as an atom's unless the density has a maximum there.", "The values leave out spin–orbit coupling.", "The remaining notes are on the crystal's structure and ground state.", "r²SCAN can give a metal moments that are too large, or that the real one lacks, and can choose the wrong order."], "caution": "The crystal's structure or ground state is in some doubt; see the notes after the results.", "values": {"mean_charges_e": {"Mn": 1.02, "Cu": 0.36, "Au": -0.5}, "charges_of_unlike_sites_e": {"Au1": -0.38, "Au2": -0.67, "Au3": -0.38}, "mean_basin_volumes_Å3": {"Mn": 10.8, "Cu": 10.9, "Au": 18.9}}, "structure": {"cell": {"a": 3.172, "c": 14.81}, "sites": [["Mn", "1a", 0, 0, 0], ["Cu", "2g", 0, 0, 0.2073], ["Cu", "2g", 0, 0, 0.4022], ["Au", "1d", 0.5, 0.5, 0.5], ["Au", "2h", 0.5, 0.5, 0.1075], ["Au", "2h", 0.5, 0.5, 0.3047]], "relaxed_in": "r²SCAN", "starting_structure": "a calculated one from the Alexandria database"}, "ground_state": {"method": "r²SCAN", "program": "our DFT code", "energy_above_hull_meV_per_atom": 17, "magnetic_order": "ferromagnetic"}, "notes_on_the_results": {"notes": ["The remaining notes are on the crystal's structure and ground state.", "The crystal's relaxation moved far from the starting structure."]}, "run_times": {"this_property": ["Our DFT code, r²SCAN single point with Bader charges (10 atoms, 576 k-points, spin-polarised): 1.8 min on 4 vCPUs (AMD EPYC)."]}}